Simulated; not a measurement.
{"step": "AlH3(N(CH3)3)* → AlH3* + N(CH3)3*", "covered_by": "CH2CHCH2*, 3 in the cell, or 3.2 a nm²", "face": "NiAl(110)", "about": "Part of a network of reactions for the thermal atomic layer deposition of NiAl on itself. The slab was cut from the crystal at rev-vdW-DF2's lattice (a = 2.881 Å), and is 6.2 Å thick, with its lowest 50% of atoms held and Al and Ni outermost. In rev-vdW-DF2 it had the lowest surface energy of 8 endings of 5 low-index faces that aren't polar, each in its smallest cell, at chemical potentials midway between those of the film's equilibria with its two neighbouring solids. In rev-vdW-DF2's tests of this slab with Cl, CO and an adatom, a finer k-mesh than the energies' moved an energy of adsorption by up to 0.02 eV (1.2%), a wider cell (where the site was the same) by 0.01 eV (1.1%), and more held layers by 0.04 eV (2.9%), where the percentages are of those energies' mean size.", "method": "Plane-wave PAW DFT in our DFT code. rev-vdW-DF2 made the structures and vibrations, from starts that learned potentials proposed, and r²SCAN+rVV10, optB88-vdW and RPBE are single points on those structures. optB88-vdW is close kin to rev-vdW-DF2, so their agreement shows little. RPBE has no dispersion, so it binds large fragments too weakly, to the slab and to each other. A star marks what is adsorbed. Energies are electronic, with no zero-point energy unless they say so. PET-MAD ran with D3 dispersion. The slab is Al32Ni32, with its lowest 32 atoms held, in a cell of 0.94 nm² by 25 Å, with a dipole correction. Its k-mesh is 2×2 shifted for structures and 3×3 for energies, which are extrapolated from a Gaussian smearing of 0.2 eV. Each energy had a search for lower electronic states. rev-vdW-DF2's also tested for a magnet, and the other methods have spin only where it found one. In a bond or a structure the slab's atoms are marked (s) and the layer's (l), and z is from the slab's highest atom under the layer alone. Atoms count as bonded within 1.22 times the sum of their covalent radii plus 0.1 Å, and hollows of different stacking aren't told apart. Wavenumbers are with the slab held still, so by the reduced mass the stretch of a bond to one of its atoms is too low, by up to about half where that atom is much the lighter. The layer is held still too, so the stretch of a heavy atom's bond to one of its light atoms can be several times too low. The layer's copies are spectators, and whatever the equation names is added to them. Every structure has that same count, which stay whole on the slab but are arranged anew, and its energy is taken against the layer alone, as its own search arranged it, which needn't be the lowest way. What is added can squeeze the spectators into the rest of a small cell, which can cost more than on a wide face at this coverage. Only a metal atom that is added, bare or in a complex, may bond to spectators, and not if one of its ligands is their like. Any other bond to one counts as another species, and so as another step. Whether such a layer would form, or last at a process's temperature, isn't tested here. Each reactant and product is at its lowest found, in a cell of its own with the whole layer. But AlH3(N(CH3)3)* was sought by landing the free molecule, so a lower form may lie behind a barrier. A path may pass through such a form, and the values still count from the given one.", "the_layer_alone_in_rev-vdW-DF2": {"copies_by_their_bonds": {"C to 1 Ni (×3)": 2, "C to 1 Al; C to 1 Ni (×2)": 1}}, "search": "The learned potential PET-MAD began 18 scans and 40 guesses with the bonds half made, tried tops in 64 further arrangements of the spectators, and refined the lowest. DFT tried 2 of its lowest paths, and a lower one may exist. Moves between sites, of the spectators too, are taken to be faster than the step.", "known_errors": ["Against 15 barriers of small molecules on Ru, Rh, Ir and NiAl, derived from measurements (three are those of functionals that match molecular beams, one of them RPBE), the mean absolute error was 0.41 eV (46% of the mean size) in rev-vdW-DF2, 0.50 (55%) in r²SCAN+rVV10, 0.35 (39%) in optB88-vdW and 0.16 (18%) in RPBE. On average rev-vdW-DF2 put the 7 from the gas 0.56 eV (77%) too low, the 5 splittings on the surface 0.29 eV (31%) too low and the 3 recombinations 0.28 eV (22%) too high. In rev-vdW-DF2, 29 differences between them of over 0.2 eV (0.87 on average) were 58% off, and 86% had the right sign. So rev-vdW-DF2 missed our pass mark (0.2 eV and 25%, with differences under 50% off and 85% right in sign). RPBE met it. Trends between faces are barely tested. No measured case had a halogen, a precursor or a large ligand, or was on Mo or a silicide.", "In all 26 whole reactions that were checked against tabulated enthalpies (of metal halides, carbonyls and RuO₄), all four methods put the way from the gaseous precursor to the film too far uphill, by a mean 1.6 to 1.9 eV a molecule (47% to 57% of the mean size). Their spread doesn't show this error, and how it's shared among the steps is unknown.", "That check is of clean faces. Among spectators only two values were checked, water's binding among O on Ru and CO's barrier to burning among O on Rh (with 0.44 of a layer, against the measured 0.5), and the mean absolute error was 0.18 eV (20% of the mean size) in rev-vdW-DF2, 0.33 (37%) in r²SCAN+rVV10, 0.18 (21%) in optB88-vdW and 0.27 (30%) in RPBE. These are too few for a pass.", "A lower arrangement may exist. A fragment that is no step's reactant has seldom had such a start.", "It found one for 1 of the 2 that had none.", "In 14 random cases with no spin in the narrower cells, VASP's r²SCAN+rVV10 gave the saddles' heights over their two ends within 0.008 eV of this program's on average (1.0% of their mean size), and 0.04 eV at worst."], "outcome": "On the lowest proposed path DFT couldn't converge this step's saddle, so the barrier is only an estimate, which may be too high or too low. The top is no stationary point: DFT relaxed it with its reacting coordinates held where PET-MAD's path was highest, and with springs on any other bond within the adsorbate that was about to part. ", "entrance": "PET-MAD pressed the molecule through the layer onto the slab and lifted it off in several ways, and DFT relaxed only the highest point of the lowest one or two, with the height of its centre held and springs that keep its bonds from stretching far, which can raise it. A point whose layer then moved by over 0.8 Å is passed over, so the easiest way in may be lower. It lay 3.4 Å from the slab, and at -0.30 eV against the free molecule in rev-vdW-DF2. So no clear barrier over the gas was seen, but the potential may hide one further in.", "in_rev-vdW-DF2": {"apart": {"AlH3(N(CH3)3)*": "Al to 2 Al and 2 Ni; H to 1 Al; H to 1 Ni (×2)"}, "at_the_top": {"bonds_to_the_slab_Å": {"Al1–Ni(s)": [2.4, 2.4], "Al1–Al(s)": [2.67], "H16–Ni(s)": [1.61], "H17–Ni(s)": [1.6]}, "own_bonds_Å": {"C2–N6": 1.46, "N6–C7": 1.46, "N6–C11": 1.46, "Al1–H15": 1.59, "Al1–H16": 1.79, "Al1–H17": 1.77}, "bader_charge_e": 0.12, "bader_charges_e": {"Al1": 1.89, "C2": 0.32, "N6": -0.96, "C7": 0.33, "C11": 0.33}, "work_function_eV": {"the_layer_alone": 3.77, "with_it": 3.42}, "wavenumbers_cm-1": "15 40 49 74 106 149 175 195 267 274 292 310 382 401 417 423 458 473 606 818 1018 1020 1032 1042 1081 1083 1085 1173 1247 1252 1379 1387 1389 1426 1429 1431 1434 1452 1455 1458 1467 1861 2828 2832 2844 2964 2966 2973 3012 3025 3026", "to_the_nearest_spectators_Å": ["H17–H(l) 2.15", "Al1–H(l) 3.35", "Al1–C(l) 3.69"], "structure_Å": "Al1 0.00 0.00 1.79; C2 0.95 1.27 5.14; H3 1.69 1.95 4.71; H4 1.24 0.24 4.90; H5 0.95 1.39 6.24; N6 -0.37 1.55 4.57; C7 -0.74 2.93 4.87; H8 -0.75 3.12 5.96; H9 -0.01 3.62 4.41; H10 -1.74 3.16 4.47; C11 -1.37 0.63 5.10; H12 -2.35 0.84 4.65; H13 -1.09 -0.40 4.85; H14 -1.47 0.71 6.20; H15 0.68 -0.66 3.06; H16 -1.61 -0.73 1.48; H17 0.18 1.73 1.45; Al(s) 1.40 -1.00 -0.26; Ni(s) -1.22 -0.90 -0.08; Ni(s) 0.48 1.41 -0.09; H(l) 1.66 2.93 2.45; H(l) 3.23 0.79 2.15; C(l) 0.30 -3.67 1.97"}}, "notes": ["The clean face's top is no saddle."], "run_times": ["a search for a fragment's layers with the learned potential PET-MAD (144 atoms): 3,710 s on 16 vCPUs (Intel Xeon).", "anneals by molecular dynamics, and relaxations with a learned potential, and not DFT (88 atoms): 107 s on one shared H100.", "relaxations with a learned potential, and not DFT (88 atoms): 1 s on one shared H100.", "rev-vdW-DF2 relaxation of a slab in our DFT code, 5 runs (88 atoms): 68 to 156 s each on 16 vCPUs (AMD EPYC, Intel Xeon).", "rev-vdW-DF2 single point on a slab in our DFT code, with a search for lower electronic states, 3 runs (88 to 105 atoms): 23 to 225 s each on 16 vCPUs (AMD EPYC).", "a search for a fragment's poses with the learned potential PET-MAD (81 atoms): 918 s on 16 vCPUs (AMD EPYC).", "a search for a step's saddles with the learned potential PET-MAD, 2 runs (81 to 105 atoms): 1,928 to 2,309 s each on 16 vCPUs (AMD EPYC).", "a search for a fragment's poses among spectators with the learned potential PET-MAD (105 atoms): 1,129 s on 16 vCPUs (Intel Xeon).", "rev-vdW-DF2 search for a saddle and its ends in our DFT code, with the learned potential PET-MAD choosing the steps (105 atoms): 2,324 s on 16 vCPUs (Intel Xeon).", "r²SCAN+rVV10 single point on a slab in our DFT code, with a search for lower electronic states, 2 runs (88 to 105 atoms): 131 to 205 s each on 16 vCPUs (AMD EPYC, Intel Xeon).", "optB88-vdW single point on a slab in our DFT code, with a search for lower electronic states, 2 runs (88 to 105 atoms): 42 to 94 s each on 16 vCPUs (AMD EPYC, Intel Xeon).", "RPBE single point on a slab in our DFT code, with a search for lower electronic states, 2 runs (88 to 105 atoms): 33 to 39 s each on 16 vCPUs (AMD EPYC, Intel Xeon).", "rev-vdW-DF2 force constants of an adsorbate by finite differences in our DFT code, 3 runs (105 atoms): 512 to 1,364 s each on 16 vCPUs (Intel Xeon)."]}